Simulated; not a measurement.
{"formula": "BPO4", "space_group": "P3_121", "property": "Seebeck coefficient against doping and temperature", "of": {"carriers": "holes"}, "method": {"name": "Boltzmann equation at a constant relaxation time, on r²SCAN's bands with spin–orbit coupling", "program": "The DFT code and BoltzTraP2 26.3.1", "known_error": "In our only tests with gaps over 1 eV in r²SCAN, on three oxides and TiCoSb, whose gaps reach 2.2 eV, it fell short of all 14 measured coefficients, typically by a third. Our checks add no k-points between the lines that a note describes, so a value can occasionally be off by several times what they show, above all where many bands cross near an edge, as in a supercell."}, "notes": ["Each mass is that of one parabolic band with as many holes and the same conductivity or Seebeck coefficient.", "The values without an axis are for grains of all orientations side by side.", "While one sign of carrier conducts, the coefficient depends on how the relaxation time changes with energy, and not on its length. The second set of values has scattering in proportion to the density of states, which in doped crystals missed measurements by more, nearly always falling short, and sometimes had the wrong sign.", "Doping only moves the Fermi level in the static crystal's bands, which is crude at 10²¹ per cm³. Phonon drag and polarons are left out, and whether the crystal can be so doped or so heated isn't calculated.", "The remaining notes are on the crystal's structure and ground state.", "A real form can lie above another if it is made at high pressure or temperature. DFT can also misrank two forms, as r²SCAN puts rutile above anatase, and hcp Co above bcc.", "The gap in r²SCAN is typically 20 to 30% too narrow, by our tests."], "caution": "Some of these results are doubtful; see the notes after them.", "values": {"net_doping_per_cm3": [1e+18, 1e+19, 1e+20, 1e+21], "seebeck_coefficient_microvolt_per_K": {"300 K": [762, 564, 368, 187], "600 K": [844, 645, 447, 251], "900 K": [879, 681, 482, 285]}, "seebeck_coefficient_with_scattering_by_density_of_states_microvolt_per_K": {"300 K": [672, 474, 278, 107], "600 K": [793, 595, 397, 210], "900 K": [857, 659, 461, 268]}, "seebeck_coefficient_by_axis_microvolt_per_K": {"a": {"300 K": [772, 574, 378, 196], "600 K": [858, 660, 462, 266], "900 K": [892, 694, 495, 297]}, "c": {"300 K": [757, 559, 363, 181], "600 K": [834, 636, 437, 241], "900 K": [870, 671, 473, 275]}}, "conductivity_over_relaxation_time_1e18_per_ohm_m_s": {"300 K": [0.007, 0.07, 0.69, 6.2], "600 K": [0.0047, 0.047, 0.46, 4.4], "900 K": [0.0037, 0.037, 0.37, 3.5]}, "conductivity_over_relaxation_time_by_axis_1e18_per_ohm_m_s": {"a": {"300 K": [0.0038, 0.038, 0.37, 3.5], "600 K": [0.0028, 0.028, 0.28, 2.7], "900 K": [0.0024, 0.024, 0.23, 2.3]}, "c": {"300 K": [0.013, 0.13, 1.3, 12], "600 K": [0.0084, 0.084, 0.84, 7.8], "900 K": [0.0063, 0.063, 0.63, 6.0]}}, "fermi_level_below_the_valence_band_top_eV": {"300 K": [-0.16, -0.1, -0.04, 0.03], "600 K": [-0.39, -0.27, -0.16, -0.03], "900 K": [-0.64, -0.46, -0.28, -0.1]}, "conductivity_mass_in_electron_masses": {"300 K": [4.0, 4.0, 4.1, 4.5], "600 K": [6.0, 6.0, 6.1, 6.4], "900 K": [7.7, 7.7, 7.7, 8.0]}, "seebeck_mass_in_electron_masses": {"300 K": [8.0, 8.0, 8.1, 8.6], "600 K": [7.5, 7.5, 7.5, 7.4], "900 K": [6.6, 6.6, 6.6, 6.5]}, "highest_power_factor_over_relaxation_time_1e10_W_per_m_K2_s": {"300 K": 22, "600 K": 28, "900 K": 29}, "doping_at_that_power_factor_per_cm3": {"300 K": 1e+21, "600 K": 1e+21, "900 K": 1e+21}, "seebeck_coefficient_at_that_power_factor_microvolt_per_K": {"300 K": 187, "600 K": 251, "900 K": 285}, "gap_of_these_bands_eV": 8.07}, "structure": {"cell": {"a": 4.477, "c": 9.943}, "sites": [["B", "3a", 0.4661, 0, "1/3"], ["P", "3b", 0.4654, 0, "5/6"], ["O", "6c", 0.1232, 0.7183, 0.7764], ["O", "6c", 0.1358, 0.7293, 0.2812]], "relaxed_in": "r²SCAN", "starting_structure": "a measured one from the Crystallography Open Database"}, "ground_state": {"method": "r²SCAN", "program": "dft", "energy_above_hull_meV_per_atom": 27, "magnetic_order": "none"}, "notes_on_the_results": {"notes": ["The bands have a gap of 8.07 eV, against a gap of 8.07 eV without spin–orbit coupling.", "Within 0.3 eV of their top, the valence bands have maxima at K (2 valleys), at M (3 valleys, 0.13 eV lower), at Γ (one valley, in one spin–orbit branch, 0.14 eV lower), at a point near k = (0.12, 0.13, 0.5) (6 valleys, 0.15 eV lower) and further off at other points. Here k is in the reciprocal axes of the conventional cell. Valleys with a barrier of under 15 meV between them count as one. Where the coupling parts the spins, a valley that is named for a point may lie beside it. Where two bands cross, the interpolation can make the crossing look like a valley.", "The sums count the calculated bands' states within 1.2 eV of the band edges, with BoltzTraP2's limit on the Fermi function's argument (fd._FD_XMAX) set to 60. For the second set, our script finds the mean squared velocity at each energy in bins of 0.005 meV, on up to eight randomly shifted k-meshes.", "BoltzTraP2 interpolated the bands from 339 k-points that symmetry leaves distinct, and misses further points near the edges by about 1 meV. The crystal's lattice planes lie up to 9.9 Å apart, so each k-point near a band edge was put on a line of 12 across the zone, at right angles to those planes. As a check, the sums were repeated with lines of half as many, and with a Fourier series that is smoother from one line to the next, each time with other random shifts. That changes the given tables of Seebeck coefficients and conductivities by 2% or less, with a coefficient's size taken as at least 86 μV/K and at most 500.", "The highest power factor is sought among the dopings of 10¹⁷ to 10²¹ per cm³ that give the coefficient the carriers' own sign, and leave the Fermi level within 0.5 eV of the gap. At 300, 600 and 900 K it is still rising at one of those limits.", "The remaining notes are on the crystal's structure and ground state.", "The crystal lies 27 meV per atom above another structure of this formula, a measured one (COD 1010299) in space group I-4."]}, "run_times": {"this_property": ["r²SCAN+SOC single point with band energies, 3 runs (18 atoms, 75 k-points): from 8 s (bands at 12 k-points) to 33 s (bands at 109 k-points) on 16 vCPUs (AMD EPYC), summing to 55 s.", "r²SCAN+SOC single point with band energies (18 atoms, 75 k-points, bands at 233 k-points): 2.0 min on 16 vCPUs (Intel Xeon).", "BoltzTraP2, band interpolation and Boltzmann transport, 3 runs (18 atoms, 24 bands): from 48 s to 51 s (both of those: 339 irreducible k-points) on 4 vCPUs (AMD EPYC), summing to 2.5 min.", "BoltzTraP2, band interpolation and search for valleys (18 atoms, 24 bands, 112 irreducible k-points): 4 s on 4 vCPUs (AMD EPYC).", "Together these used 57 vCPU-minutes."]}}